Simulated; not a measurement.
{"formula": "VCo2Ni8", "space_group": "C2/m", "property": "electric field gradients and quadrupole couplings", "method": {"name": "r²SCAN", "program": "our DFT code", "known_error": "In our tests on 74 crystals, none a known magnet or with a U, 83 quadrupole couplings lay typically 10% from the measured ones, but small ones can be far off, and in four salts with nearly degenerate d orbitals Fe's Mössbauer splittings were mostly 1.6 to 3 times too large."}, "notes": ["The gradients are for atoms at rest. Vzz is the tensor's principal value of largest size. A coupling is the size of eQVzz/h, for the isotope's tabulated quadrupole moment Q (Stone, IAEA, INDC(NDS)-0833, 2021). A site's number counts its element's sites in the structure's order.", "The gradient at Ni1, Ni2, Ni3 and Ni4 is less sure than the known error says. In our repeats of gradients over 0.3 × 10²¹ V/m² that passed our other checks, our DFT code's and VASP's sizes differed by over a quarter at 17 of 48 sites of Ni and 12 of 44 of Ir, against 4% of all others.", "The gradients are those of the magnetic state, whose order, uneven filling of the orbitals or slight distortion can give a site a gradient or an asymmetry that the structure's symmetry forbids. Where it makes a site's atoms differ, the largest is given. An NQR line leaves out the hyperfine field of that order, which would split it.", "The remaining notes are on the crystal's structure and ground state.", "r²SCAN puts the magnetic metals Cr, Fe and Co too low in energy beside many of their compounds, so one that has been made can seem unstable, most of all where that element is among its competing phases.", "r²SCAN can give a metal moments that are too large, or that the real one lacks, and can choose the wrong order."], "caution": "Some of these results are doubtful; see the notes after them.", "structure": {"cell": {"a": 12.743, "b": 3.455, "c": 5.522, "beta": 104.47}, "sites": [["V", "2a", 0, 0, 0], ["Co", "4i", 0.2744, 0, 0.371], ["Ni", "4i", 0.0914, 0, 0.4502], ["Ni", "4i", 0.1836, 0, 0.9131], ["Ni", "4i", 0.3645, 0, 0.8191], ["Ni", "4i", 0.4532, 0, 0.2729]], "relaxed_in": "r²SCAN", "starting_structure": "a calculated one from the Alexandria database"}, "values": {"sites": {"V": {"Vzz_1e21_V_per_m2": -0.53, "asymmetry": 0.72, "Vzz_axis": "along b", "isotope": "51V", "quadrupole_coupling_size_MHz": 0.661, "highest_NQR_line_MHz": 0.134}, "Co": {"Vzz_1e21_V_per_m2": -2.58, "asymmetry": 0.72, "isotope": "59Co", "quadrupole_coupling_size_MHz": 26.2, "highest_NQR_line_MHz": 5.3}, "Ni1": {"Vzz_1e21_V_per_m2": -0.97, "asymmetry": 0.5, "isotope": "61Ni", "quadrupole_coupling_size_MHz": 3.81, "highest_NQR_line_MHz": 1.98}, "Ni2": {"Vzz_1e21_V_per_m2": -1.44, "asymmetry": 0.06, "isotope": "61Ni", "quadrupole_coupling_size_MHz": 5.64, "highest_NQR_line_MHz": 2.82}, "Ni3": {"Vzz_1e21_V_per_m2": 1.9, "asymmetry": 0.79, "isotope": "61Ni", "quadrupole_coupling_size_MHz": 7.45, "highest_NQR_line_MHz": 4.09}, "Ni4": {"Vzz_1e21_V_per_m2": -1.21, "asymmetry": 0.31, "isotope": "61Ni", "quadrupole_coupling_size_MHz": 4.73, "highest_NQR_line_MHz": 2.4}}}, "ground_state": {"method": "r²SCAN", "program": "our DFT code", "energy_above_hull_meV_per_atom": 38, "magnetic_order": "ferrimagnetic"}, "notes_on_the_results": {"notes": ["By Löwdin's projections, V's d orbitals hold 3.97 electrons, and dxy + dx²−y² − (dxz + dyz)/2 − dz² is 0.00, with z along the axis of Vzz. These counts move charge from anions to cations, so they compare only between sites with like neighbours, and to about 0.03 electron. A positive imbalance makes Vzz more positive, but uneven p orbitals, which aren't counted, often outweigh it.", "At Co, Ni1, Ni2, Ni3 and Ni4, a coarser mesh of k-points may change the gradient by up to a quarter, or by 0.04 × 10²¹ V/m² where it is small."]}, "run_times": {"this_property": ["Our DFT code, r²SCAN single point with electric field gradients, 2 runs (11 atoms, spin-polarised): 1.9 min (800 k-points) and 7.2 min (1,764 k-points) on 16 vCPUs (Intel Xeon).", "Our DFT code, r²SCAN single point (11 atoms, 800 k-points, spin-polarised): 3.1 min on 16 vCPUs (Intel Xeon).", "Together these used 3.2 vCPU-hours."]}}